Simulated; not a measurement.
{"formula": "Rb2In2SnO6", "space_group": "C2/m", "property": "Mössbauer parameters", "of": {"nucleus": "119Sn"}, "method": {"name": "r²SCAN", "program": "dft", "known_error": "In our tests its isomer shifts missed 27 measured ones by 0.12 mm/s on average, and its splittings were typically a quarter off, and too large for tin(II)."}, "notes": ["The parameters are for atoms at rest. Velocities are for the γ ray of 23.87 keV. The splitting has the sign of eQVzz, for the excited level's tabulated quadrupole moment Q of −132 mb (Stone, IAEA, INDC(NDS)-0833, 2021).", "The isomer shift is against CaSnO₃ or SnO₂, from the density at the nucleus by a straight line that is fitted to the measured shifts of 27 sites. How well it ranks similar crystals hasn't been tested.", "Spin–orbit coupling is left out, which can move the gradients at and beside In and Sn. In our tests it moved some heavy elements' by next to nothing, and Bi's in Bi₂Se₃ by over half.", "The remaining notes are on the crystal's structure and ground state.", "The gap in r²SCAN is typically 20 to 30% too narrow, by our tests."], "values": {"sites": {"Sn": {"isomer_shift_mm_per_s": 0.3, "quadrupole_splitting_mm_per_s": -0.56, "Vzz_1e21_V_per_m2": 6.77, "asymmetry": 0.08, "Vzz_axis": "at 64° to its shortest bond (to O)"}}}, "structure": {"cell": {"a": 5.651, "b": 9.738, "c": 6.855, "beta": 106.56}, "sites": [["Rb", "4g", 0, 0.169, 0], ["In", "4h", 0, 0.3345, 0.5], ["Sn", "2c", 0, 0, 0.5], ["O", "4i", 0.2601, 0, 0.3348], ["O", "8j", 0.2156, 0.1609, 0.6661]], "relaxed_in": "r²SCAN", "starting_structure": "a guess, made by putting other elements into another crystal's structure, and relaxing or resizing it with learned potentials"}, "ground_state": {"method": "r²SCAN", "program": "dft", "energy_above_hull_meV_per_atom": 0, "magnetic_order": "none"}, "notes_on_the_results": {"notes": ["By Löwdin's projections, Sn's valence shell holds 0.84 s and 1.50 p electrons, of which the p orbital along the axis of Vzz holds 0.51 electrons, and the two across it 0.50 each on average. These counts move charge from anions to cations, so they compare only between sites with like neighbours, and to about 0.03 electron. In our tests an imbalance of under 0.2 electron followed the gradient poorly. In a few test crystals an s electron was worth about +3.6 mm/s of shift, and a p electron −0.4."]}, "run_times": {"this_property": ["r²SCAN single point with electric field gradients (11 atoms, 245 k-points): 23 s on 4 vCPUs (Intel Xeon).", "r²SCAN single point (11 atoms, 245 k-points): 45 s on 4 vCPUs (Intel Xeon).", "Together these used 4.5 vCPU-minutes."]}}